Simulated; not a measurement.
{"formula": "LuBi(BO3)2", "space_group": "R-3", "property": "point defect", "of": {"defect": "Ni on Lu's site"}, "method": {"name": "HSE06 supercell at one k-point, with the atoms held where r²SCAN left them after a search in PBEsol, and corrected for its size", "program": "VASP 6.6.1, with our DFT code for the band gap and the permittivities, and pydefect 0.10.1 for the correction", "known_error": "Twelve levels of V to Ni in five semiconductors, none an oxide or halide, lay 0.2 eV too near the valence band on average and up to 0.75."}, "notes": ["Charges from +1 to −3 were calculated, in a supercell of 60 atoms whose images lie 9.5 Å apart. There, at one mean-value k-point, away from Γ, VASP relaxed 26 defect structures with PBEsol, and then, with r²SCAN, the best at each charge that the defect held. A relaxation stops, often at its first step in the second functional, once it is predicted to gain under 4 meV more in the first or 8 meV in the second, and that gain is counted. One that runs out of steps may have up to 50 meV left. The size correction (after Kumagai and Oba) uses a static permittivity of 17.0 to 19.6 by axis.", "Only the nearest neighbours are listed, so longer bonds may be left out.", "The remaining notes are on the crystal's structure and ground state.", "With spin–orbit coupling a gap in r²SCAN is usually too narrow, so it needn't be nearer the real one than the gap without."], "caution": "Some of these results are doubtful; see the notes after them.", "values": {"host_band_gap_eV": 5.25, "stable_charges": [1, 0, -1, -3], "transition_levels": [{"charges": "+1/0", "above_valence_band_eV": 0.09, "below_conduction_band_eV": 5.16}, {"charges": "0/-1", "above_valence_band_eV": 0.58, "below_conduction_band_eV": 4.67}, {"charges": "-1/-3", "above_valence_band_eV": 4.41, "below_conduction_band_eV": 0.84}]}, "structure": {"cell": {"a": 5.025, "c": 16.617}, "sites": [["Lu", "3a", 0, 0, 0], ["Bi", "3b", 0, 0, 0.5], ["B", "6c", 0, 0, 0.2528], ["O", "18f", 0.0215, 0.2844, 0.7473]], "relaxed_in": "r²SCAN", "starting_structure": "a calculated one, made by putting other elements into a structure from the Materials Project or the Crystallography Open Database and relaxing it with the learned potential PET-OMat"}, "ground_state": {"method": "r²SCAN", "program": "our DFT code", "energy_above_hull_meV_per_atom": 11, "magnetic_order": "none"}, "notes_on_the_results": {"notes": ["VASP then ran HSE06 on five of the defect's structures and on the perfect cell, with the atoms held. Those are the states that were stable in r²SCAN or might become so, with any other spin that lay lowest in PBEsol but that neither of the two could hold, and the hybrid hasn't tested any other charge. The valence-band top is the perfect cell's highest level, moved by r²SCAN's step from its k-point to the true top, and the gap of 5.2 eV is HSE06's by our DFT code. These values leave out spin–orbit coupling, which narrows the ground state's gap by 0.92 eV.", "As the Fermi level rises through the gap, the defect's charge goes from +1 to 0, then −1, then −3. (+1/0) lies 0.09 eV above the valence-band top and 5.16 eV below the conduction-band bottom. (0/−1) lies 0.58 eV above the valence-band top and 4.67 eV below the conduction-band bottom. (−1/−3) lies 4.41 eV above the valence-band top and 0.84 eV below the conduction-band bottom. It takes more than one electron at once (negative U), and there the charge −2 lies 0.28 eV higher.", "Counting from the valence-band top, the study from r²SCAN's energies, in the same gap, has (+1/0) at 0.82 eV; (0/−1) at 1.16 eV; (−1/−3) at 4.36 eV.", "At a charge of −1, with two unpaired electrons and 89% of the atoms' spin on one Ni, it has 6 O at 2.11 to 2.14 Å, where Lu had 6 O at 2.22 Å. At a charge of 0, with one unpaired electron and 75% of the atoms' spin on one Ni, it has 6 O at 1.93 to 2.21 Å, where Lu had 6 O at 2.22 Å. At a charge of −3, with two unpaired electrons and 89% of the atoms' spin on one Ni, it has 6 O at 2.04 to 2.16 Å, where Lu had 6 O at 2.22 Å, and one O atom has moved 1.6 Å off its site. At a charge of +1, it has 6 O at 1.91 to 1.96 Å, where Lu had 6 O at 2.22 Å.", "At a charge of −3 at least one starting structure didn't settle, or rearranged the whole cell, and is left out. Where Ni has a partly filled d or f shell, its levels are less sure, since its structures and spins come from semilocal functionals, and a hybrid too can misplace such a shell.", "In r²SCAN another spin lay about as low at a charge of −3. The hybrid may not have been run with that spin, so such a charge may be more stable than it seems here.", "The level (+1/0) lies so near the valence-band top that the charge +1 may not be stable. In the study in r²SCAN, the last electron at a charge of −3 is bound hardly more deeply, if at all, than one that traps itself in the perfect crystal, which gains 1.15 eV with its self-interaction avoided. So it may belong or pass to the host, and that charge may not be stable. In such a compound of Bi, HSE06's gap may be too wide as well as too narrow, and the levels' depths err with it.", "The remaining notes are on the crystal's structure and ground state.", "Without spin–orbit coupling, a wide gap in r²SCAN of an oxide of Bi is typically within about 10% of the measured edge of absorption."]}, "run_times": {"this_property": ["Our DFT code, r²SCAN single point (10 atoms, 81 k-points): 4 s on 4 vCPUs (Intel Xeon).", "Our DFT code, HSE06 single point with band energies (10 atoms, 50 k-points, bands at 2 k-points): 34 s on 16 vCPUs (Intel Xeon).", "Our DFT code, r²SCAN single point with band energies (10 atoms, 196 k-points, bands at 4 k-points): 22 s on 4 vCPUs (Intel Xeon).", "Our DFT code, r²SCAN DFPT Γ-point phonons, permittivity and Born charges with their ground state (10 atoms, 81 k-points, further k-points of its own for the field's response): 17 s on 16 vCPUs (Intel Xeon).", "pydefect, finite-size charge corrections, 33 runs: 2 to 3 s each on 4 vCPUs, summing to 75 s.", "Its runs, timed or not, include those on the perfect crystal, and the semilocal search for the defect's structures."]}}